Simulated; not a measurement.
{"formula": "CaTiAs2", "space_group": "R3m", "property": "relaxed structure and formation energy", "method": {"name": "r²SCAN", "program": "dft", "known_error": "On compounds other than oxides and halides in our tests, it missed measured formation enthalpies by 0.06 eV per atom and volumes by 1.6% on average. Its competing phases and elements may have used any of our builds. Put on one zero, their energies agreed within 0.13 meV per atom in nine of ten, but about one magnetic run in fifty ended in another state."}, "notes": ["A learned potential took the relaxation's first steps, and DFT finished it. No distortion of lower symmetry was looked for, except any that an order of spins or orbitals brings, so the crystal may be unstable against one.", "The hull is built from a list of measured and predicted phases of these elements, in the same method. Most of those were relaxed by a learned potential and then loosely by DFT, which in a few left the potential's cell as it was.", "In our tests the cohesive energies of 22 transition metals missed by 0.4 eV per atom on average, and a compound carries its elements' errors in proportion.", "The states at the Fermi level are averaged over about 0.1 eV.", "A label such as As1 counts that element's sites, in the structure's order."], "values": {"formation_energy_eV_per_atom": -1.118, "energy_above_hull_meV_per_atom": 65, "cohesive_energy_eV_per_atom": 4.25, "band_gap_eV": 0.0, "states_at_fermi_level_per_eV_per_atom": 0.26, "unenhanced_sommerfeld_coefficient_mJ_per_K2_per_mol_of_atoms": 0.61, "density_g_per_cm3": 4.6, "volume_Å3_per_atom": 21.44, "magnetic_order": "none", "dimensions_of_bonding": 3, "is_polar": true, "nearest_neighbours_Å": {"Ti–As": 2.6, "Ca–As": 2.93}, "neighbours": {"Ca": "6 As (3 at 2.93 and 3 at 2.99 Å) [CaAs₆ trigonal prism]", "Ti": "6 As (3 at 2.60 and 3 at 2.65 Å) [TiAs₆ octahedron, angles 87 to 94°]", "As1": "3 Ti at 2.60 Å and 3 Ca at 2.93 Å", "As2": "3 Ti at 2.65 Å and 3 Ca at 2.99 Å"}, "shortest_distances_of_other_pairs_Å": {"Ca–Ti": 3.51, "Ca–Ca": 3.8, "Ti–Ti": 3.8}, "lowest_mixture_of_other_formulas": [{"formula": "CaAs", "space_group": "P-62m", "share_of_atoms": 0.5, "formation_energy_eV_per_atom": -1.288, "structure_is_from": "the Materials Project"}, {"formula": "TiAs", "space_group": "P6_3/mmc", "share_of_atoms": 0.5, "formation_energy_eV_per_atom": -1.06, "structure_is_from": "the Materials Project"}], "energy_above_that_mixture_meV_per_atom": 56}, "structure": {"cell": {"a": 3.804, "c": 20.535}, "sites": [["Ca", "3a", 0, 0, 0], ["Ti", "3a", 0, 0, 0.171], ["As", "3a", 0, 0, 0.5722], ["As", "3a", 0, 0, 0.7657]], "relaxed_in": "r²SCAN", "before_relaxation": {"source": "a calculated one from the Alexandria database", "space_group": "R3m", "cell": {"a": 3.817, "c": 20.58}, "sites": [["Ca", "3a", 0, 0, 0], ["Ti", "3a", 0, 0, 0.1711], ["As", "3a", 0, 0, 0.5723], ["As", "3a", 0, 0, 0.7658]]}}, "notes_on_the_results": {"notes": ["Through its 6 As, Ca shares a face with 1 Ti, edges with 6 Ca and 3 Ti, and corners with 9 Ti. Through its 6 As, Ti shares a face with 1 Ca, edges with 3 Ca and 6 Ti, and corners with 9 Ca.", "The formation energy is relative to fcc Ca, ω-Ti (lower in r²SCAN than its usual form) and black As (not its usual form).", "The crystal lies 65 meV per atom above another structure of this formula, one from Alexandria in space group R-3m. That structure has a formation energy of −1.184 eV per atom and 21.2 Å³ per atom, and is listed with 4 atoms in its primitive cell. On its own mesh of k-points, that structure's gap is zero in r²SCAN.", "No moments survive from a start with parallel spins.", "It has no gap, as the valence and conduction bands overlap, by at least 0.66 eV."]}, "run_times": {"relaxation_and_ground_state": ["The learned potential PET-MAD, first guess at the structure, which DFT may not use (4 atoms): 8 s on 4 vCPUs (Intel Xeon).", "r²SCAN single point, 3 runs (4 atoms): from 4 s (400 k-points, light settings) to 7 s (108 k-points, spin-polarised) on 4 vCPUs, summing to 17 s.", "r²SCAN relaxation (4 atoms, 500 k-points, 4 steps): 11 s on 4 vCPUs (Intel Xeon).", "r²SCAN relaxation (4 atoms, 2,916 k-points, 4 steps): 8 s on 16 vCPUs (AMD EPYC).", "r²SCAN single point with band energies, 3 runs (4 atoms, 500 k-points): from 9 s (bands at 27 k-points) to 19 s (bands at 300 k-points) on 4 vCPUs (Intel Xeon), summing to 37 s.", "r²SCAN single point with band energies (4 atoms, 500 k-points, bands at 969 k-points): 35 s on 16 vCPUs (Intel Xeon).", "Together these used 16 vCPU-minutes."]}}